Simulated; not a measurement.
{"formula": "ZrSe2", "space_group": "P-3m1", "property": "point defect", "of": {"defect": "As on Se's site"}, "method": {"name": "r²SCAN+rVV10 supercell at one k-point, searched from several starting structures in PBEsol, corrected for its size, and set against HSE06's band edges", "program": "VASP 6.6.1, with our DFT code for the band edges and the permittivity, and pydefect 0.10.1 for the correction", "known_error": "Twenty-four acceptors' levels were 0.26 eV from measured ones on average, and mostly too deep; formation energies were 0.5 eV off for Schottky and Frenkel pairs, nearly all in halides, and a like calculation of neutral oxygen vacancies was 0.8 eV off."}, "notes": ["Charges from +3 to −1 were calculated, in a supercell of 54 atoms whose images lie 11.4 Å apart. There, at one mean-value k-point, away from Γ, VASP relaxed 16 defect structures with PBEsol, and then, with r²SCAN+rVV10, the best at each charge that the defect held. A relaxation stops, often at its first step in the second functional, once it is predicted to gain under 4 meV more in the first or 8 meV in the second, and that gain is counted. One that runs out of steps may have up to 50 meV left. The size correction (after Kumagai and Oba) uses a static permittivity of 7 to 58 by axis."], "caution": "Some of these results are doubtful; see the notes after them.", "structure": {"cell": {"a": 3.788, "c": 6.183}, "sites": [["Zr", "1a", 0, 0, 0], ["Se", "2d", "1/3", "2/3", 0.2537]], "relaxed_in": "r²SCAN+rVV10", "starting_structure": "a calculated one from the Materials Project"}, "values": {"host_band_gap_eV": 0.96, "stable_charges": null, "transition_levels": [{"charges": "+3/+2", "above_valence_band_eV": 0.03, "below_conduction_band_eV": 0.93}, {"charges": "+2/+1", "above_valence_band_eV": null, "below_conduction_band_eV": null}, {"charges": "+1/-1", "above_valence_band_eV": null, "below_conduction_band_eV": null}], "formation_energy_with_fermi_level_at_valence_band_top_eV": {"+3": 1.51, "+2": 1.54, "+1": null, "-1": 1.71}, "formation_energy_with_fermi_level_in_mid_gap_eV": null, "growth_for_these_energies": {"favours_the_defect": "most", "chemical_potentials_from_elements_at_0_K_eV": {"As": 0.0, "Se": -0.79}, "in_equilibrium_with": ["solid ZrAsSe from Alexandria"]}, "unpaired_electrons": {"+3": 0, "+2": 1, "+1": 0, "-1": 0}}, "ground_state": {"method": "r²SCAN+rVV10", "program": "our DFT code", "energy_above_hull_meV_per_atom": 0, "magnetic_order": "none"}, "notes_on_the_results": {"notes": ["Aligned by the mean electrostatic potential, HSE06's valence-band top lies 0.19 eV below r²SCAN+rVV10's, and its conduction-band bottom 0.18 eV above r²SCAN+rVV10's, whose gap is 0.60 eV with the supercell's settings. Unless it is said below, a deep level stays put while those edges move, so its depth changes by that edge's shift.", "At a charge of −1, it has 3 Zr at 2.63 Å, where Se had 3 Zr at 2.69 Å. At a charge of +2, with one unpaired electron and 53% of the atoms' spin on one As, it has 1 Se at 2.53 Å and 2 Zr at 2.85 to 2.88 Å, where Se had 3 Zr at 2.69 Å, and lies 0.9 Å off the site. At a charge of +3, it has 2 Se at 2.48 to 2.51 Å and 2 Zr at 2.87 to 2.91 Å, where Se had 3 Zr at 2.69 Å, and lies 1.4 Å off the site.", "That near the valence-band top, and at so high a charge, (+3/+2) may not lie in the gap at all, given the error of the correction for the cell's size.", "The closed shell at a charge of +1 came out unstable beside a stable open one, from whose structure it wasn't started. So a lower form or spin of it may have been missed, and its energy and levels aren't settled. That charge may be the lowest in mid-gap, so the energy there isn't settled.", "These numbers aren't settled, and are only for information. The charges that came out stable are +3, +2 and −1. With the Fermi level at the valence-band top, the formation energy came out at 1.70 eV at a charge of +1. Counted from the valence-band top, the runs put the level (+2/−1) at 0.06 eV. In mid-gap the formation energy came out at 1.23 eV.", "The level (+3/+2) lies inside r²SCAN's own valence band, and would leave the gap if it moved with that edge to HSE06's. Its structure at a charge of +1 isn't described here, and may differ by bonds that are broken or made. Only the nearest neighbours are listed, so longer bonds may be left out.", "The remaining notes are on the crystal's structure and ground state.", "At its size, the gap in r²SCAN+rVV10 is typically 20 to 40% too narrow, by our tests, and can be under half the real one."]}, "run_times": {"this_property": ["Our DFT code, r²SCAN single point, 2 runs (3 atoms): 5 s (144 k-points) and 7 s (576 k-points) on 4 vCPUs (Intel Xeon).", "Our DFT code, r²SCAN single point with band energies, 4 runs (3 atoms): from 4 s (320 k-points, bands at 12 k-points) to 9 s (320 k-points, bands at 33 k-points) on 4 vCPUs, summing to 25 s.", "Our DFT code, HSE06 single point with band energies (3 atoms, 240 k-points, bands at 3 k-points): 26 s on 16 vCPUs (AMD EPYC).", "Our DFT code, r²SCAN DFPT Γ-point phonons, permittivity and Born charges with their ground state (3 atoms, 320 k-points, 1,352-point k-mesh for the density and further k-points of its own for the field's response): 45 s on 4 vCPUs (AMD EPYC).", "pydefect, finite-size charge corrections, 17 runs: 2 to 4 s each on 4 vCPUs, summing to 43 s.", "Its runs, timed or not, include those on the perfect crystal, and any on an element, but not those behind its hull of competing phases."]}}